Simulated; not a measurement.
{"formula": "WO3", "space_group": "P6_3/mcm", "property": "spin–orbit splittings at the band edges", "method": {"name": "r²SCAN with spin–orbit coupling", "program": "dft", "known_error": "In our tests on 11 semiconductors with no atom heavier than tellurium, r²SCAN's split-off energies were typically 5% under the measured ones (in Carrier and Wei, arXiv:cond-mat/0403409), while its gaps are usually too narrow, and its spin splittings have had only one test against measurement (Sakano et al., arXiv:1205.3005)."}, "notes": ["The bands, and so the gap, were made self-consistent with spin–orbit coupling, with no atom moved.", "The crystal has an inversion, which with time reversal keeps every level twofold, so no band's spins are split.", "The remaining notes are on the crystal's structure and ground state.", "The gap in r²SCAN is typically 20 to 30% too narrow, by our tests."], "caution": "The crystal's structure or ground state is in some doubt; see the notes after the results.", "structure": {"cell": {"a": 7.453, "c": 7.498}, "sites": [["W", "6g", 0.464, 0, 0.25], ["O", "6f", 0.5, 0, 0], ["O", "12j", 0.2076, 0.7841, 0.25]], "relaxed_in": "r²SCAN", "starting_structure": "a calculated one from the Materials Project"}, "values": {"r²SCAN_gap_without_the_coupling_eV": 1.53, "r²SCAN_gap_with_the_coupling_eV": 1.48, "valence_top_at": "Γ", "conduction_bottom_at": "Γ", "valence_spin_splitting_meV": 0, "valence_spin_splitting_coefficient_α_eV_Å": 0, "conduction_spin_splitting_meV": 0, "conduction_spin_splitting_coefficient_α_eV_Å": 0}, "measured": ["Measured on WO3 (P21/c): band gap 2.6 eV (bulk).", "Measured on WO3 (P21/c): band gap 2.7 eV (indirect).", "Measured on WO3 (P21/c): band gap 2.72 eV."], "ground_state": {"method": "r²SCAN", "program": "dft", "energy_above_hull_meV_per_atom": 15, "magnetic_order": "none"}, "notes_on_the_results": {"notes": ["Without the coupling, the valence edge at Γ has three levels within 36 meV. With it, the second pair of levels there lies 11 meV lower than the first, and the third 42 meV lower. The closest fit to one threefold level has a split-off energy of 15 meV. That doesn't count as a value, since unrelated levels can fit so small an energy by chance.", "Without the coupling, the conduction edge at Γ has three levels within 364 meV. With it, the second pair of levels there lies 239 meV higher than the first, and the third 551 meV higher. The closest fit to one threefold level has a split-off energy of 354 meV, with the reverse of the coupling's sign in p orbitals. That doesn't count as a value, since levels so far apart may be unrelated, and fit by chance.", "The remaining notes are on the crystal's structure and ground state.", "The crystal lies 15 meV per atom above another structure of this formula, a measured one (COD 2106293) in space group P-1."]}, "run_times": {"this_property": ["r²SCAN+SOC single point with band energies (24 atoms, 3×3×3 k-mesh, with a search for the band edges over many further k-points): 16 s on 16 vCPUs (AMD EPYC)."]}}